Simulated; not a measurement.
{"formula": "BaLaAuTe2S", "space_group": "Cmcm", "property": "electric field gradients and quadrupole couplings", "method": {"name": "r²SCAN+rVV10", "program": "dft", "known_error": "These runs use's own PAW data, which differ from the ground state's."}, "notes": ["The gradients are for atoms at rest. Vzz is the tensor's principal value of largest size. A coupling is the size of eQVzz/h, for the isotope's tabulated quadrupole moment Q (Stone, IAEA, INDC(NDS)-0833, 2021).", "Spin–orbit coupling is left out, which can move the gradients at and beside Au and Te. In our tests it moved some heavy elements' by next to nothing, and Bi's in Bi₂Se₃ by over half.", "The remaining notes are on the crystal's structure and ground state.", "Without spin–orbit coupling, a narrow gap in r²SCAN+rVV10 of a compound of Sb, Te, Hg or Tl can be too wide as well as too narrow."], "values": {"sites": {"Ba": {"Vzz_1e21_V_per_m2": -0.75, "asymmetry": 0.18, "isotope": "137Ba", "quadrupole_coupling_size_MHz": 4.29, "highest_NQR_line_MHz": 2.16}, "La": {"Vzz_1e21_V_per_m2": -4.3, "asymmetry": 0.21, "isotope": "139La", "quadrupole_coupling_size_MHz": 21.4, "highest_NQR_line_MHz": 4.57}, "Au": {"Vzz_1e21_V_per_m2": -7.02, "asymmetry": 0.13, "Vzz_axis": "along c", "isotope": "197Au", "quadrupole_coupling_size_MHz": 92.9, "highest_NQR_line_MHz": 46.6}, "Te": {"Vzz_1e21_V_per_m2": 27.5, "asymmetry": 0.11}, "S": {"Vzz_1e21_V_per_m2": 8.47, "asymmetry": 0.77, "isotope": "33S", "quadrupole_coupling_size_MHz": 14.2, "highest_NQR_line_MHz": 7.78}}}, "structure": {"cell": {"a": 4.458, "b": 14.866, "c": 10.985}, "sites": [["Ba", "4c", 0, 0.2761, 0.25], ["La", "4a", 0, 0, 0], ["Au", "4c", 0, 0.5256, 0.25], ["Te", "8f", 0, 0.3507, 0.5624], ["S", "4c", 0, 0.931, 0.25]], "relaxed_in": "r²SCAN+rVV10", "starting_structure": "a calculated one from the Open Quantum Materials Database"}, "ground_state": {"method": "r²SCAN+rVV10", "program": "dft", "energy_above_hull_meV_per_atom": 52, "magnetic_order": "none"}, "notes_on_the_results": {"notes": ["By Löwdin's projections in the DFT code, Au's d orbitals hold 9.74 electrons, and dxy + dx²−y² − (dxz + dyz)/2 − dz² is +0.02, with z along the axis of Vzz. These counts move charge from anions to cations, so they compare only between sites with like neighbours, and to about 0.03 electron. A positive imbalance makes Vzz more positive, but uneven p orbitals, which aren't counted, often outweigh it.", "The gradient at Au is less sure than the known error says. Those of linear gold(I) were 11 to 38% too small, and those of square-planar gold(III) up to 1.9 mm/s off, most of all where the measured one is near zero."]}, "run_times": {"this_property": ["r²SCAN+rVV10 single point with electric field gradients (12 atoms, 120 k-points): 29 s on 4 vCPUs (Intel Xeon).", "r²SCAN+rVV10 single point (12 atoms, 120 k-points): 41 s on 4 vCPUs (AMD EPYC).", "Together these used 4.7 vCPU-minutes."]}}